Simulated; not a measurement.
{"formula": "RaCrP2O7", "space_group": "P-1", "property": "electric field gradients and quadrupole couplings", "method": {"name": "r²SCAN+U (U = 1 eV on Cr)", "program": "dft", "known_error": "In our tests on 74 crystals, none a known magnet or with a U, 83 quadrupole couplings lay typically 10% from the measured ones, but small ones can be far off, and in four salts with nearly degenerate d orbitals Fe's Mössbauer splittings were mostly 1.6 to 3 times too large."}, "notes": ["The gradients are for atoms at rest. Vzz is the tensor's principal value of largest size. A coupling is the size of eQVzz/h, for the isotope's tabulated quadrupole moment Q (Stone, IAEA, INDC(NDS)-0833, 2021). A site's number counts its element's sites in the structure's order.", "We haven't compared a gradient at Ra with measurement, so the known error doesn't cover it.", "The gradients are those of the magnetic state, whose order, uneven filling of the orbitals or slight distortion can give a site a gradient or an asymmetry that the structure's symmetry forbids. Where it makes a site's atoms differ, the largest is given. An NQR line leaves out the hyperfine field of that order, which would split it.", "The values leave out spin–orbit coupling.", "The remaining notes are on the crystal's structure and ground state.", "Nearly all the compounds of Ra from which the hull is built are copies of like elements' compounds, so a missing competing phase is likelier than usual.", "In our tests on oxides, the gap in r²SCAN with a U missed measured ones by 0.5 eV on average, and was about as often too wide as too narrow.", "r²SCAN+U can choose the wrong magnetic order, or give one to a crystal that really has none."], "caution": "The crystal's structure or ground state is in some doubt; see the notes after the results.", "structure": {"cell": {"a": 5.379, "b": 7.496, "c": 7.758, "alpha": 103.33, "beta": 90.35, "gamma": 93.69}, "sites": [["Ra", "2i", 0.2201, 0.2721, 0.4262], ["Cr", "2i", 0.2038, 0.1453, 0.9003], ["P", "2i", 0.2778, 0.6853, 0.9042], ["P", "2i", 0.2869, 0.7635, 0.2823], ["O", "2i", 0.0725, 0.8221, 0.9136], ["O", "2i", 0.0639, 0.8841, 0.2954], ["O", "2i", 0.2333, 0.5183, 0.7576], ["O", "2i", 0.2645, 0.6217, 0.091], ["O", "2i", 0.2773, 0.6529, 0.4219], ["O", "2i", 0.4673, 0.1201, 0.71], ["O", "2i", 0.4651, 0.2149, 0.0967]], "relaxed_in": "r²SCAN+U (U = 1 eV on Cr)", "starting_structure": "a guess, made by putting other elements into another crystal's structure, with its cell estimated from like compounds, by learned potentials and a fit to DFT's volumes"}, "values": {"sites": {"Ra": {"Vzz_1e21_V_per_m2": -19.0, "asymmetry": 0.59}, "Cr": {"Vzz_1e21_V_per_m2": -1.55, "asymmetry": 0.79, "isotope": "53Cr", "quadrupole_coupling_size_MHz": 5.61, "highest_NQR_line_MHz": 3.09}, "P1": {"Vzz_1e21_V_per_m2": 6.23, "asymmetry": 0.58}, "P2": {"Vzz_1e21_V_per_m2": 5.39, "asymmetry": 0.37}, "O1": {"Vzz_1e21_V_per_m2": 8.46, "asymmetry": 0.48, "Vzz_axis": "towards a neighbouring P", "isotope": "17O", "quadrupole_coupling_size_MHz": 5.23, "highest_NQR_line_MHz": 1.51}, "O2": {"Vzz_1e21_V_per_m2": 8.59, "asymmetry": 0.37, "Vzz_axis": "towards a neighbouring P", "isotope": "17O", "quadrupole_coupling_size_MHz": 5.32, "highest_NQR_line_MHz": 1.55}, "O3": {"Vzz_1e21_V_per_m2": 7.95, "asymmetry": 0.29, "Vzz_axis": "towards a neighbouring P", "isotope": "17O", "quadrupole_coupling_size_MHz": 4.92, "highest_NQR_line_MHz": 1.45}, "O4": {"Vzz_1e21_V_per_m2": 12.3, "asymmetry": 0.61, "Vzz_axis": "at 27° to its shortest bond (to P)", "isotope": "17O", "quadrupole_coupling_size_MHz": 7.64, "highest_NQR_line_MHz": 2.16}, "O5": {"Vzz_1e21_V_per_m2": 7.85, "asymmetry": 0.13, "Vzz_axis": "towards a neighbouring P", "isotope": "17O", "quadrupole_coupling_size_MHz": 4.86, "highest_NQR_line_MHz": 1.45}, "O6": {"Vzz_1e21_V_per_m2": 8.6, "asymmetry": 0.35, "Vzz_axis": "towards a neighbouring P", "isotope": "17O", "quadrupole_coupling_size_MHz": 5.32, "highest_NQR_line_MHz": 1.56}, "O7": {"Vzz_1e21_V_per_m2": 9.08, "asymmetry": 0.4, "Vzz_axis": "towards a neighbouring P", "isotope": "17O", "quadrupole_coupling_size_MHz": 5.62, "highest_NQR_line_MHz": 1.64}}}, "ground_state": {"method": "r²SCAN+U", "program": "dft", "energy_above_hull_meV_per_atom": 0, "magnetic_order": "antiferromagnetic"}, "notes_on_the_results": {"notes": ["By Löwdin's projections, O4's p orbital along the axis of Vzz holds 1.48 electrons, and the two across it 1.79 each on average; O6's p orbital along the axis of Vzz holds 1.56 electrons, and the two across it 1.77 each on average; O7's p orbital along the axis of Vzz holds 1.56 electrons, and the two across it 1.78 each on average. These counts move charge from anions to cations, so they compare only between sites with like neighbours, and to about 0.03 electron. In our tests such counts followed large changes of a gradient, but not always those of about 10%.", "The remaining notes are on the crystal's structure and ground state.", "The electrons with a U may settle in several states, and this is the lowest that a search found in this cell."]}, "run_times": {"this_property": ["r²SCAN+U single point with electric field gradients (44 atoms, 72 k-points, spin-polarised): 61 s on 16 vCPUs (AMD EPYC).", "r²SCAN+U single point (44 atoms, 72 k-points, spin-polarised): 4.5 min on 16 vCPUs (Intel Xeon).", "Together these used 87 vCPU-minutes."]}}